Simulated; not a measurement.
{"formula": "EuNi2Ge2", "space_group": "I4/mmm", "property": "orbital make-up of the electronic states", "method": {"name": "r²SCAN, with Löwdin's projections of the states", "program": "our DFT code", "known_error": "In our tests on 61 crystals, our DFT code and VASP agreed within 0.05 eV on a centre and 1 point on a share nine times in ten, but another choice of orbitals often changes a share by 10 to 60% of itself, and typically moves a centre by 0.1 eV, or by 0.3 for an early metal's d and 0.7 for a metal's p."}, "notes": ["Our DFT code projects the states on free atoms' orbitals, made orthogonal by Löwdin's method, and our own script averages over energy, so counts and shares are approximate.", "A shell's centre is the mean energy of the middle 80% of its filled states, over all its element's atoms, and its marks are the means around their 10% and 90% points. Its count includes its share of the bonds, so a formally empty shell has one too.", "Energies are from the Fermi level, and states are counted down to −12 eV, or −17 for Eu 5d, Ge 4s and Ge 4p. A shell may have gaps between its marks, so its centre is a mean and needn't be a level. Weight in a distant band can pull a mark far out, and the centre too.", "Densities of states are of both spins, and are converged to about 5%, except beside narrow peaks and in dips. Those at the Fermi level are averaged over about 0.1 eV, so beside a steep edge they take in its tail.", "The rest of the states lies in shells that aren't named, such as most elements' outer s, or in no orbital, as between the atoms. Most metals' empty p shells aren't projected on, so their neighbours' counts and shares take in part of that weight.", "The d shell of Eu is wide enough to take in part of the neighbours' states, so its weight in the filled states and at the Fermi level can be too high.", "These states are calculated without spin–orbit coupling, which would split Eu 4f.", "The remaining notes are on the crystal's structure and ground state.", "r²SCAN puts Eu's filled 4f levels too high, which narrows the gap of a compound of divalent Eu or closes it, and its volume can be 5% too small. It also binds trivalent Eu too weakly, by about 0.6 eV for each Eu atom beyond its usual error, in our test against measurement.", "r²SCAN can choose the wrong magnetic order in a metal."], "caution": "The crystal's structure or ground state is in some doubt; see the notes after the results.", "values": {"filled_shells": {"Eu 5d": {"electrons_per_atom": 1.9, "centre_eV": -3.54, "lower_mark_eV": -9.4, "upper_mark_eV": -0.4}, "Eu 4f": {"electrons_per_atom": 6.7, "centre_eV": -0.37, "lower_mark_eV": -0.5, "upper_mark_eV": -0.2}, "Ni 3d": {"electrons_per_atom": 8.9, "centre_eV": -2.03, "lower_mark_eV": -3.4, "upper_mark_eV": -0.8}, "Ge 4s": {"electrons_per_atom": 1.4, "centre_eV": -9.1, "lower_mark_eV": -10.5, "upper_mark_eV": -5.1}, "Ge 4p": {"electrons_per_atom": 3.0, "centre_eV": -3.25, "lower_mark_eV": -5.6, "upper_mark_eV": -0.8}}, "states_at_the_fermi_level_per_eV_per_atom": 0.86, "mean_states_per_eV_per_atom_in_ranges_from_the_fermi_level": {"−1.5 to 0 eV": 1.62, "−0.3 to 0 eV": 1.93, "0 to 0.3 eV": 0.7, "0 to 1.5 eV": 0.43}, "shares_at_the_fermi_level_percent": {"Ni 3d": 37, "Eu 4f": 25, "Ge 4p": 19, "Eu 5d": 13, "Ge 4s": 2, "the rest": 4}, "states_at_the_fermi_level_per_eV_per_atom_of_its_element": {"Eu 5d": 0.57, "Eu 4f": 1.07, "Ni 3d": 0.8, "Ge 4s": 0.039, "Ge 4p": 0.42}}, "structure": {"cell": {"a": 4.1, "c": 10.023}, "sites": [["Eu", "2a", 0, 0, 0], ["Ni", "4d", 0, 0.5, 0.25], ["Ge", "4e", 0, 0, 0.3654]], "relaxed_in": "r²SCAN", "starting_structure": "a calculated one from the Materials Project"}, "ground_state": {"method": "r²SCAN", "program": "our DFT code", "energy_above_hull_meV_per_atom": 0, "magnetic_order": "antiferromagnetic"}, "notes_on_the_results": {"notes": ["Within 1.5 eV of the Fermi level the density of states, per eV and atom and averaged over about 0.1 eV, is highest (5.11) at −0.40 eV. It stays above half of that from −0.53 to −0.23 eV. Within 1.5 eV of the Fermi level it is lowest (0.24) at the upper end of that range.", "The remaining notes are on the crystal's structure and ground state.", "Learned potentials relaxed some other structures of this formula and put them higher, and DFT didn't calculate them, so one may still be lower."]}, "run_times": {"this_property": ["Our DFT code, r²SCAN single point with density of states (10 atoms, 294 k-points, 2,028-point k-mesh for the density of states, spin-polarised): 81 s on 16 vCPUs (AMD EPYC)."]}}